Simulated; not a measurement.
{"formula": "CaLa3", "space_group": "R-3m", "property": "magnetic ground state among collinear orders", "method": {"name": "r²SCAN", "program": "dft", "known_error": "On metals with no moment on V to Ni or in an f shell in our tests, it told rightly whether a magnet has a net moment or is an antiferromagnet in 4 of 7, gave moments to 7 of 18 that have no magnetic order, and made weak magnets' moments several times too large. Its competing phases and elements may have used any of our builds. Put on one zero, their energies agreed within 0.13 meV per atom in nine of ten, but about one magnetic run in fifty ended in another state."}, "notes": ["The moments are spins alone, and a site's is that within a sphere whose radius is about 0.4 of its atom's shortest bond.", "A label such as La1 counts that element's sites, in the structure's order."], "caution": "Some of these results are doubtful; see the notes after them.", "structure": {"cell": {"a": 3.797, "c": 37.762}, "sites": [["Ca", "3a", 0, 0, 0], ["La", "3b", 0, 0, 0.5], ["La", "6c", 0, 0, 0.2467]], "relaxed_in": "r²SCAN", "starting_structure": "a calculated one from the Alexandria database"}, "values": {"magnetic_order": "antiferromagnetic", "kind_of_order_is_decided_in_this_method": true, "net_moment_μB_per_formula_unit": 0.0, "site_moments_μB": {"La1": [0.16, -0.16], "La2": [0.07, -0.07]}}, "ground_state": {"method": "r²SCAN", "program": "dft", "energy_above_hull_meV_per_atom": 26}, "notes_on_the_results": {"notes": ["By their coarse meshes of k-points, the list's energies can be several meV off.", "Spins are parallel out to 11.39 Å, and opposed in all of the La1–La1 pairs at 12.78 Å and in none at 13.15 Å. The spins form alternating (001) layers, 12.6 Å apart. Only some starts reach its moments, and DFT often gives such a metal moments that the real one lacks, so this one's may not be real.", "This is the lowest state found from nine collinear starts. The list's distances and energies, per magnetic atom, are from rougher runs with fewer k-points, on the structure relaxed from parallel spins. With the two compared states relaxed and with the full k-points, this state lies 16.5 meV per magnetic atom below parallel spins. The atoms that count as magnetic here are 1/3 of the La."]}}